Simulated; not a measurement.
{"formula": "Y2Te3", "space_group": "R-3", "property": "relaxed structure and formation energy", "method": {"name": "r²SCAN+rVV10", "program": "dft"}, "notes": ["A learned potential took the relaxation's first steps, and DFT finished it. No distortion of lower symmetry was looked for, except any that an order of spins or orbitals brings, so the crystal may be unstable against one.", "The values with spin–orbit coupling rest on a further run, with no atom moved. All the others leave it out.", "The hull is built from a list of measured and predicted phases of these elements, in the same method. Most of those were relaxed by a learned potential and then loosely by DFT, which in a few left the potential's cell as it was.", "In our tests the cohesive energies of 22 transition metals missed by 0.4 eV per atom on average, and a compound carries its elements' errors in proportion.", "A label such as Y1 counts that element's sites, in the structure's order.", "The formation energy is relative to hcp Y (ferromagnetic in r²SCAN+rVV10, unlike the real metal; the moments lower that metal by about 40 meV per Y atom) and trigonal Te.", "The gap in r²SCAN+rVV10 is typically 20 to 30% too narrow, by our tests.", "With spin–orbit coupling a gap in r²SCAN+rVV10 is usually too narrow, so it needn't be nearer the real one than the gap without."], "structure": {"cell": {"a": 7.543, "c": 21.632}, "sites": [["Y", "3a", 0, 0, 0], ["Y", "3b", 0, 0, 0.5], ["Y", "6c", 0, 0, 0.1758], ["Te", "18f", 0.0048, 0.3471, 0.7513]], "relaxed_in": "r²SCAN+rVV10", "before_relaxation": {"source": "a calculated one from the Open Quantum Materials Database", "space_group": "R-3", "cell": {"a": 7.575, "c": 21.831}, "sites": [["Y", "3a", 0, 0, 0], ["Y", "3b", 0, 0, 0.5], ["Y", "6c", 0, 0, 0.1747], ["Te", "18f", 0.005, 0.3464, 0.7515]]}}, "values": {"formation_energy_eV_per_atom": -1.661, "energy_above_hull_meV_per_atom": 24, "cohesive_energy_eV_per_atom": 4.9, "band_gap_eV": 1.25, "gap_is_direct": false, "least_direct_gap_eV": 1.46, "density_g_per_cm3": 5.24, "volume_Å3_per_atom": 35.53, "magnetic_order": "none", "formation_energy_with_spin_orbit_eV_per_atom": -1.651, "band_gap_with_spin_orbit_eV": 0.96, "least_direct_gap_with_spin_orbit_eV": 1.17, "dimensions_of_bonding": 3, "is_polar": false, "nearest_neighbours_Å": {"Y–Te": 3.04}, "neighbours": {"Y1": "6 Te at 3.05 Å [YTe₆ octahedron]", "Y2": "6 Te at 3.07 Å [YTe₆ octahedron]", "Y3": "6 Te (3 at 3.04 and 3 at 3.14 Å) [YTe₆ octahedron, angles 85 to 96°]", "Te": "4 Y at 3.04 to 3.14 Å"}, "shortest_distances_of_other_pairs_Å": {"Y–Y": 3.8}, "lowest_mixture_of_other_formulas": [{"formula": "Y5Te7", "space_group": "C2/m", "share_of_atoms": 0.8, "formation_energy_eV_per_atom": -1.649, "structure_is_by_analogy": true}, {"formula": "YTe2", "space_group": "Immm", "share_of_atoms": 0.2, "formation_energy_eV_per_atom": -1.395, "structure_is_from": "Alexandria"}], "energy_above_that_mixture_meV_per_atom": -62}, "notes_on_the_results": {"notes": ["Through its 6 Te, Y1 shares faces with 2 Y, and corners with 12 Y (Y–Te–Y 130 to 135°). Through its 6 Te, Y2 shares edges with 6 Y, and corners with 6 Y (Y–Te–Y 135°). Through its 6 Te, Y3 shares a face with 1 Y, edges with 6 Y, and corners with 3 Y (Y–Te–Y 130°).", "The crystal lies 24 meV per atom above another structure of this formula, one from the Materials Project in space group Fddd. That structure has a formation energy of −1.685 eV per atom and 34.6 Å³ per atom, and is listed with 20 atoms in its primitive cell. On its own mesh of k-points, that structure's gap is 0.9 eV in r²SCAN+rVV10 (a full calculation, which looks between those k-points, may find it up to 1 eV narrower, or closed). The Materials Project or the COD lists a sample in that space group.", "No moments survive from a start with parallel spins.", "The band gap is indirect, from Γ to the zone-boundary point k = (0, 0.5, 1). The least direct gap lies at Γ. Here k is in the reciprocal axes of the conventional cell."], "on_the_method": {"known_error": "On compounds with a large volume per atom in our tests, it missed measured formation enthalpies by 0.06 eV per atom and volumes by 1.7% on average. Its competing phases and elements may have used any of our builds. Put on one zero, their energies agreed within 0.13 meV per atom in nine of ten, but about one magnetic run in fifty ended in another state."}}, "run_times": {"relaxation_and_ground_state": ["The learned potential PET-MAD, first guess at the structure, which DFT may not use (10 atoms): 10 s on 4 vCPUs (AMD EPYC).", "r²SCAN+rVV10 single point, 2 runs (10 atoms): 7 s (25 k-points) and 11 s (3×3×3 k-mesh, spin-polarised) on 4 vCPUs (AMD EPYC).", "r²SCAN+rVV10 relaxation (10 atoms, 3×3×3 k-mesh, 6 steps): 10 s on 4 vCPUs (AMD EPYC).", "r²SCAN+rVV10 relaxation (10 atoms, 100 k-points, 2 steps): 10 s on 16 vCPUs (AMD EPYC).", "r²SCAN+rVV10 single point with band energies (10 atoms, 3×3×3 k-mesh, bands at 51 k-points): 7 s on 16 vCPUs (AMD EPYC).", "r²SCAN+rVV10 single point with band energies, 2 runs (10 atoms, 3×3×3 k-mesh): 11 s (bands at 15 k-points) and 14 s (bands at 25 k-points) on 4 vCPUs (AMD EPYC).", "r²SCAN+rVV10+SOC single point with band energies, 2 runs (10 atoms, 25 k-points): 10 s (bands at 8 k-points) and 11 s (with a search for the band edges over many further k-points) on 16 vCPUs (AMD EPYC).", "Together these used 14 vCPU-minutes."]}}